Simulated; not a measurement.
{"formula": "Ti3GeC2", "space_group": "P6_3/mmc", "property": "the optical frequencies, with the atoms that move in each", "method": {"name": "lattice dynamics at Γ, starting from the crystal as relaxed in BLYP", "program": "our DFT code", "run_in": "BLYP", "as_run": ["Our DFT code calculated the vibrations at Γ by perturbation theory in BLYP, for the relaxed crystal."], "in_general": "The harmonic frequencies at the zone centre of the primitive cell are calculated in the ground state's own method and magnetic order, for a metal or an insulator. They leave out the longitudinal shift, anharmonicity and the rest of the zone, so they can't show that a crystal is stable. Against 15 or more crystals' measurements, r²SCAN's and HSE06's highest frequency was typically 2 or 3% off, more if soft. Our DFT code gives the force constants, or VASP the forces on displaced atoms, from which our own scripts take them. The scripts impose the crystal's symmetry and the acoustic sum rule, and find the modes."}, "notes": ["Our DFT code calculated the vibrations at Γ by perturbation theory in BLYP, for the relaxed crystal."], "values": {"lowest_optical_vibration_at_Γ_in_cm⁻¹": 73, "highest_vibration_at_Γ_without_the_longitudinal_shift_in_cm⁻¹": 628}, "structure": {"cell": {"a": 3.14, "c": 18.069}, "sites": [["Ti", "2a", 0, 0, 0], ["Ti", "4f", "1/3", "2/3", 0.1317], ["Ge", "2b", 0, 0, 0.25], ["C", "4f", "1/3", "2/3", 0.572]], "relaxed_in": "BLYP", "starting_structure": "a calculated one from the Materials Project"}, "notes_on_the_results": {"notes": ["Optical vibrations at Γ in cm⁻¹, each with the element that has the largest share of its kinetic energy: 73 (×2, 86% Ti), 80 (×2, 92% Ge), 107 (×2, 69% Ge), 120 (87% Ti), 146 (77% Ge), 164 (×2, 85% Ti), 164 (×2, 93% Ti), 219 (66% Ge), 248 (×2, 100% Ti), 249 (×2, 100% Ti), 253 (94% Ti), 274 (74% Ti), 367 (96% Ti), 373 (92% Ti), 520 (83% C), 523 (82% C), 569 (×2, 86% C), 569 (×2, 86% C), 572 (×2, 93% C), 573 (×2, 93% C), 621 (95% C), 628 (94% C).", "Each element's frequency in cm⁻¹, if one of its atoms moved in every primitive cell, all in step, with the other atoms held, as a root mean square over sites and directions: Ti 255, Ge 131 and C 544. That leaves out the forces between an atom and its own copies, the nearest 3.1 Å away, so an atom that moved alone could be far faster. The root mean square of all the frequencies at Γ, with the three acoustic ones as zero, is 366 cm⁻¹."]}, "run_times": {"this_calculation": ["Our DFT code, BLYP DFPT Γ-point phonons with their ground state (12 atoms, 768 k-points): 3.7 min on 16 vCPUs (AMD EPYC)."]}}